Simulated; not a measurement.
{"formula": "Sc2Co3Rh", "space_group": "P6_3/mmc", "property": "magnetic ground state among collinear orders", "method": {"name": "r²SCAN", "program": "dft", "known_error": "On metals of V to Ni other than oxides and halides in our tests, it told rightly whether a magnet has a net moment or is an antiferromagnet in 82 of 96, made strong magnets' net moments 14% too large on average, and gave moments to 13 of 22 that have no magnetic order. Its competing phases and elements may have used any of our builds. Put on one zero, their energies agreed within 0.13 meV per atom in nine of ten, but about one magnetic run in fifty ended in another state."}, "notes": ["The moments are spins alone, and a site's is that within a sphere whose radius is about 0.4 of its atom's shortest bond.", "r²SCAN puts the magnetic metals Cr, Fe and Co too low in energy beside many of their compounds, so one that has been made can seem unstable, most of all where that element is among its competing phases.", "Plain r²SCAN's moments in the antiferromagnetic metals that we tested were about right where the measured ones are large, but 1 to 2 μB too high where those are about 2 μB or less. Plain r²SCAN also gives moments, small or large, to many metals that have no magnetic order."], "caution": "Some of these results are doubtful; see the notes after them.", "structure": {"cell": {"a": 4.81, "c": 8.597}, "sites": [["Sc", "4f", "1/3", "2/3", 0.0723], ["Co", "6h", 0.8293, 0.6586, 0.25], ["Rh", "2a", 0, 0, 0]], "relaxed_in": "r²SCAN", "starting_structure": "a calculated one from the Alexandria database"}, "values": {"magnetic_order": "antiferromagnetic", "kind_of_order_is_decided_in_this_method": true, "net_moment_μB_per_formula_unit": 0.0, "site_moments_μB": {"Sc": [0.2, -0.2], "Co": [1.63, -1.63]}, "list_of_orders": [{"order": "the ground state's order (spins opposed in none of the Co–Co pairs at 2.35 Å, none at 2.43 Å and all at 4.57 Å)", "energy_meV_per_magnetic_atom": -9.0}, {"order": "spins opposed in none of the Co–Co pairs at 2.35 Å, none at 2.43 Å and half at 4.57 Å", "energy_meV_per_magnetic_atom": -4.3}, {"order": "parallel spins", "energy_meV_per_magnetic_atom": 0}, {"order": "spins opposed in none of the Co–Co pairs at 2.35 Å, 2/3 at 2.43 Å and 1/3 at 4.57 Å", "energy_meV_per_magnetic_atom": 100}]}, "ground_state": {"method": "r²SCAN", "program": "dft", "energy_above_hull_meV_per_atom": 61}, "notes_on_the_results": {"notes": ["By their coarse meshes of k-points, the list's energies can be several meV off.", "Spins are parallel out to 4.17 Å, and opposed in all of the Co–Co pairs at 4.53 Å and in none at 4.81 Å. The spins form alternating (001) layers, 4.3 Å apart.", "This is the lowest state found from 15 collinear starts. The list's distances and energies, per Co, are from rougher runs with fewer k-points, on the structure relaxed from parallel spins. With the two compared states relaxed and with the full k-points, this state lies 11.1 meV per Co below parallel spins. The list leaves out further states, from +121 up."]}}